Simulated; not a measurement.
{"formula": "Mg2GeSe4", "space_group": "Pnma", "property": "infrared spectrum", "method": {"name": "r²SCAN, from the harmonic vibrations at Γ and the Born charges", "program": "dft", "known_error": "In our tests of r²SCAN on 200 measured infrared and Raman lines of 41 crystals, half of the frequencies were within 1.6% and nine in ten within 7%, soft ones worst, but no intensity was compared with a measurement."}, "notes": ["By symmetry, the optical modes are 11Ag + 7B1g + 11B2g + 7B3g, seen in Raman spectra alone; 13B1u + 9B2u + 13B3u, seen in infrared spectra alone; and 10Au, seen in neither.", "Only a few kinds of bond are examined in naming a mode's motion, so it may also stretch others.", "The lines are at their harmonic, transverse frequencies. Stability away from Γ wasn't calculated. Intensities are areas, averaged over directions and for a mole of the formula as it's written. A relative one has the largest as 100, and is null where symmetry forbids the line. Brackets give the direction of the field that is absorbed. Only the main shares of the kinetic energy are given.", "The remaining notes are on the crystal's structure and ground state.", "The gap in r²SCAN is typically 20 to 30% too narrow, by our tests."], "caution": "Some of these results are doubtful; see the notes after them.", "values": {"infrared_active_lines": 35, "strongest_line_cm-1": 250, "its_intensity_km_per_mol": 430, "total_intensity_km_per_mol": 2241, "highest_polar_longitudinal_frequency_cm-1": 320, "lines": [{"frequency_cm-1": 42, "symmetry": "Au", "relative_intensity": null, "raman_active": false, "kinetic_energy": "Se 75%, Ge 15%", "motion": "shifts GeSe₄ groups"}, {"frequency_cm-1": 49, "symmetry": "B3u (∥ a)", "relative_intensity": 0, "raman_active": false, "kinetic_energy": "Se 70%, Ge 19%", "motion": "shifts GeSe₄ groups"}, {"frequency_cm-1": 57, "symmetry": "B3g", "relative_intensity": null, "raman_active": true, "kinetic_energy": "Se 68%, Mg 16%, Ge 16%"}, {"frequency_cm-1": 64, "symmetry": "Ag", "relative_intensity": null, "raman_active": true, "kinetic_energy": "Se 74%", "motion": "shifts GeSe₄ groups"}, {"frequency_cm-1": 66, "symmetry": "B2u (∥ b)", "relative_intensity": 0, "raman_active": false, "kinetic_energy": "Se 78%, Mg 19%", "motion": "turns GeSe₄ groups"}, {"frequency_cm-1": 66, "symmetry": "Au", "relative_intensity": null, "raman_active": false, "kinetic_energy": "Se 81%, Mg 18%", "motion": "turns GeSe₄ groups"}, {"frequency_cm-1": 73, "symmetry": "B1g", "relative_intensity": null, "raman_active": true, "kinetic_energy": "Se 69%, Ge 31%", "motion": "shifts GeSe₄ groups"}, {"frequency_cm-1": 74, "symmetry": "B2g", "relative_intensity": null, "raman_active": true, "kinetic_energy": "Se 62%, Ge 35%", "motion": "shifts GeSe₄ groups"}, {"frequency_cm-1": 76, "symmetry": "Ag", "relative_intensity": null, "raman_active": true, "kinetic_energy": "Se 65%, Ge 33%", "motion": "shifts GeSe₄ groups"}, {"frequency_cm-1": 79, "symmetry": "B1u (∥ c)", "relative_intensity": 0, "raman_active": false, "kinetic_energy": "Se 72%, Ge 21%", "motion": "shifts GeSe₄ groups"}, {"frequency_cm-1": 82, "symmetry": "Au", "relative_intensity": null, "raman_active": false, "kinetic_energy": "Se 65%, Mg 18%, Ge 17%", "motion": "bends GeSe₄ groups"}, {"frequency_cm-1": 86, "symmetry": "B2u (∥ b)", "relative_intensity": 0, "raman_active": false, "kinetic_energy": "Se 75%, Mg 25%", "motion": "turns GeSe₄ groups"}, {"frequency_cm-1": 87, "symmetry": "B2g", "relative_intensity": null, "raman_active": true, "kinetic_energy": "Se 72%, Ge 23%", "motion": "shifts GeSe₄ groups"}, {"frequency_cm-1": 89, "symmetry": "B1u (∥ c)", "relative_intensity": 0, "raman_active": false, "kinetic_energy": "Se 72%, Mg 21%"}, {"frequency_cm-1": 89, "symmetry": "B3g", "relative_intensity": null, "raman_active": true, "kinetic_energy": "Se 82%, Ge 17%", "motion": "turns GeSe₄ groups"}, {"frequency_cm-1": 94, "symmetry": "B1g", "relative_intensity": null, "raman_active": true, "kinetic_energy": "Se 92%", "motion": "turns GeSe₄ groups"}, {"frequency_cm-1": 100, "symmetry": "B2u (∥ b)", "relative_intensity": 3, "raman_active": false, "kinetic_energy": "Se 61%, Mg 29%", "motion": "bends GeSe₄ groups"}, {"frequency_cm-1": 103, "symmetry": "B1u (∥ c)", "relative_intensity": 0, "raman_active": false, "kinetic_energy": "Se 72%", "motion": "bends GeSe₄ groups"}, {"frequency_cm-1": 105, "symmetry": "B3g", "relative_intensity": null, "raman_active": true, "kinetic_energy": "Se 89%", "motion": "turns GeSe₄ groups"}, {"frequency_cm-1": 107, "symmetry": "Ag", "relative_intensity": null, "raman_active": true, "kinetic_energy": "Se 95%"}, {"frequency_cm-1": 107, "symmetry": "B3u (∥ a)", "relative_intensity": 0, "raman_active": false, "kinetic_energy": "Se 66%, Ge 18%, Mg 16%"}, {"frequency_cm-1": 108, "symmetry": "B2g", "relative_intensity": null, "raman_active": true, "kinetic_energy": "Se 93%", "motion": "turns GeSe₄ groups"}, {"frequency_cm-1": 110, "symmetry": "B1g", "relative_intensity": null, "raman_active": true, "kinetic_energy": "Se 93%", "motion": "turns GeSe₄ groups"}, {"frequency_cm-1": 110, "symmetry": "Au", "relative_intensity": null, "raman_active": false, "kinetic_energy": "Se 67%, Mg 22%", "motion": "bends GeSe₄ groups"}, {"frequency_cm-1": 112, "symmetry": "Ag", "relative_intensity": null, "raman_active": true, "kinetic_energy": "Se 80%"}, {"frequency_cm-1": 114, "symmetry": "B3u (∥ a)", "relative_intensity": 0, "raman_active": false, "kinetic_energy": "Se 72%, Mg 19%"}, {"frequency_cm-1": 118, "symmetry": "Au", "relative_intensity": null, "raman_active": false, "kinetic_energy": "Se 94%", "motion": "turns GeSe₄ groups"}, {"frequency_cm-1": 119, "symmetry": "B2u (∥ b)", "relative_intensity": 0, "raman_active": false, "kinetic_energy": "Se 82%", "motion": "bends GeSe₄ groups"}, {"frequency_cm-1": 119, "symmetry": "B3g", "relative_intensity": null, "raman_active": true, "kinetic_energy": "Se 88%", "motion": "bends GeSe₄ groups"}, {"frequency_cm-1": 120, "symmetry": "B1u (∥ c)", "relative_intensity": 0, "raman_active": false, "kinetic_energy": "Se 63%, Mg 29%", "motion": "bends GeSe₄ groups"}, {"frequency_cm-1": 125, "symmetry": "B2g", "relative_intensity": null, "raman_active": true, "kinetic_energy": "Se 91%", "motion": "bends GeSe₄ groups"}, {"frequency_cm-1": 129, "symmetry": "B1g", "relative_intensity": null, "raman_active": true, "kinetic_energy": "Se 98%", "motion": "bends GeSe₄ groups"}, {"frequency_cm-1": 131, "symmetry": "Ag", "relative_intensity": null, "raman_active": true, "kinetic_energy": "Se 74%, Mg 17%", "motion": "bends GeSe₄ groups"}, {"frequency_cm-1": 133, "symmetry": "B3u (∥ a)", "relative_intensity": 0, "raman_active": false, "kinetic_energy": "Se 76%", "motion": "bends GeSe₄ groups"}, {"frequency_cm-1": 133, "symmetry": "B2g", "relative_intensity": null, "raman_active": true, "kinetic_energy": "Se 91%", "motion": "bends GeSe₄ groups"}, {"frequency_cm-1": 146, "symmetry": "B1g", "relative_intensity": null, "raman_active": true, "kinetic_energy": "Se 91%", "motion": "bends GeSe₄ groups"}, {"frequency_cm-1": 150, "symmetry": "B1u (∥ c)", "relative_intensity": 0, "raman_active": false, "kinetic_energy": "Se 77%", "motion": "bends GeSe₄ groups"}, {"frequency_cm-1": 151, "symmetry": "B3g", "relative_intensity": null, "raman_active": true, "kinetic_energy": "Se 95%", "motion": "bends GeSe₄ groups"}, {"frequency_cm-1": 154, "symmetry": "B3u (∥ a)", "relative_intensity": 3, "raman_active": false, "kinetic_energy": "Se 84%", "motion": "bends GeSe₄ groups"}, {"frequency_cm-1": 160, "symmetry": "Ag", "relative_intensity": null, "raman_active": true, "kinetic_energy": "Se 74%", "motion": "bends GeSe₄ groups"}, {"frequency_cm-1": 179, "symmetry": "B2g", "relative_intensity": null, "raman_active": true, "kinetic_energy": "Se 85%", "motion": "bends GeSe₄ groups"}, {"frequency_cm-1": 183, "symmetry": "B2u (∥ b)", "relative_intensity": 32, "raman_active": false, "kinetic_energy": "Mg 77%, Se 23%", "motion": "stretches Mg–Se"}, {"frequency_cm-1": 184, "symmetry": "Au", "relative_intensity": null, "raman_active": false, "kinetic_energy": "Mg 75%, Se 24%", "motion": "stretches Mg–Se"}, {"frequency_cm-1": 186, "symmetry": "B3g", "relative_intensity": null, "raman_active": true, "kinetic_energy": "Mg 63%, Se 36%", "motion": "stretches Mg–Se"}, {"frequency_cm-1": 189, "symmetry": "B3u (∥ a)", "relative_intensity": 6, "raman_active": false, "kinetic_energy": "Mg 50%, Se 49%", "motion": "stretches Mg–Se"}, {"frequency_cm-1": 192, "symmetry": "B1g", "relative_intensity": null, "raman_active": true, "kinetic_energy": "Mg 78%, Se 21%", "motion": "stretches Mg–Se"}, {"frequency_cm-1": 195, "symmetry": "B2u (∥ b)", "relative_intensity": 13, "raman_active": false, "kinetic_energy": "Mg 65%, Se 32%", "motion": "stretches Mg–Se"}, {"frequency_cm-1": 196, "symmetry": "B1u (∥ c)", "relative_intensity": 37, "raman_active": false, "kinetic_energy": "Se 73%, Mg 27%", "motion": "stretches Ge–Se symmetrically"}, {"frequency_cm-1": 202, "symmetry": "Au", "relative_intensity": null, "raman_active": false, "kinetic_energy": "Mg 68%, Se 27%", "motion": "stretches Mg–Se"}, {"frequency_cm-1": 204, "symmetry": "B1u (∥ c)", "relative_intensity": 0, "raman_active": false, "kinetic_energy": "Mg 64%, Se 30%", "motion": "stretches Mg–Se"}, {"frequency_cm-1": 204, "symmetry": "Ag", "relative_intensity": null, "raman_active": true, "kinetic_energy": "Mg 50%, Se 48%", "motion": "stretches Mg–Se"}, {"frequency_cm-1": 206, "symmetry": "B3u (∥ a)", "relative_intensity": 14, "raman_active": false, "kinetic_energy": "Se 55%, Mg 42%", "motion": "stretches Mg–Se"}, {"frequency_cm-1": 207, "symmetry": "B2g", "relative_intensity": null, "raman_active": true, "kinetic_energy": "Se 92%", "motion": "stretches Ge–Se symmetrically"}, {"frequency_cm-1": 209, "symmetry": "B1u (∥ c)", "relative_intensity": 26, "raman_active": false, "kinetic_energy": "Mg 61%, Se 34%", "motion": "stretches Mg–Se"}, {"frequency_cm-1": 213, "symmetry": "B2u (∥ b)", "relative_intensity": 0, "raman_active": false, "kinetic_energy": "Mg 72%, Se 27%", "motion": "stretches Mg–Se"}, {"frequency_cm-1": 213, "symmetry": "Au", "relative_intensity": null, "raman_active": false, "kinetic_energy": "Mg 73%, Se 26%", "motion": "stretches Mg–Se"}, {"frequency_cm-1": 214, "symmetry": "Ag", "relative_intensity": null, "raman_active": true, "kinetic_energy": "Se 84%, Mg 16%", "motion": "stretches Ge–Se symmetrically"}, {"frequency_cm-1": 219, "symmetry": "B2g", "relative_intensity": null, "raman_active": true, "kinetic_energy": "Mg 75%, Se 25%", "motion": "stretches Mg–Se"}, {"frequency_cm-1": 225, "symmetry": "B1u (∥ c)", "relative_intensity": 15, "raman_active": false, "kinetic_energy": "Mg 65%, Se 29%", "motion": "stretches Mg–Se"}, {"frequency_cm-1": 227, "symmetry": "B3u (∥ a)", "relative_intensity": 16, "raman_active": false, "kinetic_energy": "Mg 50%, Se 44%", "motion": "stretches Mg–Se"}, {"frequency_cm-1": 230, "symmetry": "Ag", "relative_intensity": null, "raman_active": true, "kinetic_energy": "Mg 74%, Se 24%", "motion": "stretches Mg–Se"}, {"frequency_cm-1": 230, "symmetry": "B3u (∥ a)", "relative_intensity": 90, "raman_active": false, "kinetic_energy": "Mg 72%, Se 21%", "motion": "stretches Mg–Se"}, {"frequency_cm-1": 242, "symmetry": "B1u (∥ c)", "relative_intensity": 97, "raman_active": false, "kinetic_energy": "Mg 61%, Se 34%", "motion": "stretches Mg–Se"}, {"frequency_cm-1": 249, "symmetry": "Au", "relative_intensity": null, "raman_active": false, "kinetic_energy": "Mg 80%, Se 15%", "motion": "stretches Mg–Se"}, {"frequency_cm-1": 250, "symmetry": "B2u (∥ b)", "relative_intensity": 100, "raman_active": false, "kinetic_energy": "Mg 77%, Se 16%", "motion": "stretches Mg–Se"}, {"frequency_cm-1": 253, "symmetry": "B3u (∥ a)", "relative_intensity": 4, "raman_active": false, "kinetic_energy": "Mg 61%, Se 37%", "motion": "stretches Mg–Se"}, {"frequency_cm-1": 263, "symmetry": "B3g", "relative_intensity": null, "raman_active": true, "kinetic_energy": "Ge 57%, Se 42%", "motion": "stretches Ge–Se antisymmetrically"}, {"frequency_cm-1": 265, "symmetry": "Ag", "relative_intensity": null, "raman_active": true, "kinetic_energy": "Ge 57%, Se 43%", "motion": "stretches Ge–Se antisymmetrically"}, {"frequency_cm-1": 269, "symmetry": "B2g", "relative_intensity": null, "raman_active": true, "kinetic_energy": "Ge 53%, Se 39%", "motion": "stretches Ge–Se antisymmetrically"}, {"frequency_cm-1": 269, "symmetry": "B2u (∥ b)", "relative_intensity": 13, "raman_active": false, "kinetic_energy": "Ge 46%, Se 36%, Mg 18%", "motion": "stretches Ge–Se antisymmetrically"}, {"frequency_cm-1": 275, "symmetry": "B2g", "relative_intensity": null, "raman_active": true, "kinetic_energy": "Mg 82%", "motion": "stretches Mg–Se"}, {"frequency_cm-1": 276, "symmetry": "B1g", "relative_intensity": null, "raman_active": true, "kinetic_energy": "Ge 55%, Se 37%", "motion": "stretches Ge–Se antisymmetrically"}, {"frequency_cm-1": 277, "symmetry": "B3u (∥ a)", "relative_intensity": 17, "raman_active": false, "kinetic_energy": "Mg 84%", "motion": "stretches Mg–Se"}, {"frequency_cm-1": 292, "symmetry": "Au", "relative_intensity": null, "raman_active": false, "kinetic_energy": "Ge 43%, Mg 32%, Se 26%", "motion": "stretches Ge–Se antisymmetrically"}, {"frequency_cm-1": 296, "symmetry": "B1u (∥ c)", "relative_intensity": 7, "raman_active": false, "kinetic_energy": "Mg 86%", "motion": "stretches Mg–Se"}, {"frequency_cm-1": 296, "symmetry": "Ag", "relative_intensity": null, "raman_active": true, "kinetic_energy": "Ge 60%, Se 39%", "motion": "stretches Ge–Se antisymmetrically"}, {"frequency_cm-1": 300, "symmetry": "B1u (∥ c)", "relative_intensity": 15, "raman_active": false, "kinetic_energy": "Ge 54%, Se 31%", "motion": "stretches Ge–Se antisymmetrically"}, {"frequency_cm-1": 301, "symmetry": "B3u (∥ a)", "relative_intensity": 8, "raman_active": false, "kinetic_energy": "Mg 38%, Ge 36%, Se 26%", "motion": "stretches Ge–Se antisymmetrically"}, {"frequency_cm-1": 301, "symmetry": "B2g", "relative_intensity": null, "raman_active": true, "kinetic_energy": "Ge 60%, Se 37%", "motion": "stretches Ge–Se antisymmetrically"}, {"frequency_cm-1": 314, "symmetry": "B1u (∥ c)", "relative_intensity": 0, "raman_active": false, "kinetic_energy": "Ge 43%, Se 32%, Mg 26%", "motion": "stretches Ge–Se antisymmetrically"}, {"frequency_cm-1": 319, "symmetry": "B3u (∥ a)", "relative_intensity": 0, "raman_active": false, "kinetic_energy": "Ge 55%, Mg 26%, Se 18%", "motion": "stretches Ge–Se antisymmetrically"}]}, "structure": {"cell": {"a": 13.503, "b": 7.856, "c": 6.341}, "sites": [["Mg", "4a", 0, 0, 0], ["Mg", "4c", 0.2312, 0.25, 0.4968], ["Ge", "4c", 0.4116, 0.25, 0.9108], ["Se", "4c", 0.0709, 0.25, 0.748], ["Se", "4c", 0.4073, 0.25, 0.2787], ["Se", "8d", 0.168, 0.5157, 0.2458]], "relaxed_in": "r²SCAN", "starting_structure": "a calculated one from the Materials Project"}, "ground_state": {"method": "r²SCAN", "program": "dft", "energy_above_hull_meV_per_atom": 0, "magnetic_order": "none"}, "notes_on_the_results": {"notes": ["The second strongest line, at 242 cm⁻¹, is 97% as strong as the strongest, so a small error could make them change places.", "The Born charges, as means over directions and each element's atoms, are 2.41 for Mg, 2.50 for Ge and −1.83 for Se. A line's dipole needn't follow from the mean Born charges, since their principal values run from 1.44 to 2.87 for Mg, from 2.08 to 3.15 for Ge and from −2.61 to −1.32 for Se.", "The remaining notes are on the crystal's structure and ground state.", "Learned potentials relaxed some other structures of this formula and put them higher, and DFT didn't calculate them, so one may still be lower."]}, "run_times": {"this_property": ["r²SCAN DFPT Γ-point phonons, permittivity and Born charges with their ground state (28 atoms, 24 k-points, further k-points of its own for the field's response): 5.5 min on 16 vCPUs (AMD EPYC)."]}}